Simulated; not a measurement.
{"property": "cleavage", "host": "Ru", "host_structure": "fcc", "plane": "(1 1 0)", "series": ["The cleavage of fcc Ru", "The cleavage of fcc crystals on (1 1 0)"], "definition": "The work of separation is the energy to part the crystal at a cut, per unit area, and so is the sum of the two new faces' energies. The rigid one moves the two sides apart with no atom relaxed, and the traction is its slope with the opening. The cut is the one with the lowest relaxed work that was found in the plane's own cell, and the lowest work also counts any wider cell that was searched. Griffith's toughness is the stress intensity at which a sharp mode-I crack on this plane releases the lowest work, by anisotropic elasticity in plane strain. It is given as a range over the directions of the crack's front. It leaves out lattice trapping and plastic flow, so a ductile metal's real toughness is far higher. The z axis is the plane's normal, so a slab's upper face is (1 1 0).", "method": "r²SCAN in VASP 6.6.1 (a patched build), on 12 atoms that are 16.1 Å thick, in a cell of 2.68 × 3.78 Å, with about 12.5 Å of vacuum once they're apart. The learned potential PET-MAD ranked 1 cut of the plane's own cell, and searched the lowest for other forms, in 32 relaxations from shakes and bursts of heat. It searched 3 doubled cells and the 2×2 one likewise, for reconstructions and stepped cuts, in 369 more. r²SCAN then relaxed the starts that are listed, and every value and structure here is DFT's. No atom was added or removed, and a reconstruction of a longer period would be missed. Proposed forms in which a layer peels off, or a whole dense plane of a clean face slides onto other sites, were left out, since in a metastable crystal they begin another phase. The slab's middle, with 4 of its atoms, was held as in the crystal. The rest was relaxed on 128 k-points, and the energy is on 320 k-points, with Methfessel–Paxton smearing of 0.16 eV and, where its faces differ, a dipole correction. A relaxation had that only if the slab has a gap and its two vacuum levels differ by over 1 eV. The closed cell has the same points in the plane, and its cut was opened by lengthening its third vector, with fewer points along that as it opens, which can move the curve's tail by up to 3% of the work. All values are from plane waves to 600 eV and the PAW dataset Ru_sv_GW. Stresses were corrected for the basis's Pulay stress. Moments, parallel on each face, were tried on any d elements among the atoms that lose bonds. A magnetic state is given if it's over 4 meV lower, so where moments are just setting in, a traction can be too high by a few per cent of the peak. PBEsol, RPBE and r²SCAN+rVV10 repeated the key energies, and the traction at r²SCAN's peak, as single points on its structures, strained to their own lattices, but for r²SCAN+rVV10, which is on r²SCAN's. The other functionals had the starting moments of r²SCAN's magnetic states, and tried no others. Bader's charges are from critic2. Neighbours are listed out to 3.26 Å, or to 1.22 times the nearest one's distance if that is more, and gaps are those on the k-mesh. There is no spin–orbit coupling, zero-point motion or temperature.", "known_errors": "The main method missed its check against published measurements, most of them taken from abstracts or at second hand: Griffith's toughness was off by 64% (1.3 MPa√m) at the median of 12 measured planes of metallic crystals, and too low in 9, as plastic flow adds to the real one, and the order was right in 60% of the pairs whose measurements differ by over 30%. The plane of lowest toughness was one that is seen to cleave most readily in 36 of 47 crystals. In a sample of planes, a finer k-mesh or a thicker slab moved the work by under 1%, but by 3% where a face reconstructs deeply. Single points in a second code, our DFT code, on the same structures gave most works within 2%, and all within about 4%. With dispersion a slab still attracts its images: twice the vacuum raised such functionals' works by up to 0.013 J/m², which is 3% of a layered crystal's. A harder search of the wider cells was then added wherever a wider form competes, except in metallic elements, but such a plane may have a still lower one. The traction is that of the cut of the lowest rigid work, and on the learned potential another cut's peak is over 10% lower in 4% of planes.", "rigid_work_of_separation_J_per_m2": {"r2SCAN": 6.54, "PBEsol": 7.04, "RPBE": 5.58, "r2SCAN+rVV10": 7.38}, "relaxed_work_of_separation_J_per_m2": {"r2SCAN": 5.99, "PBEsol": 6.54, "RPBE": 5.13, "r2SCAN+rVV10": 6.82}, "agreement_on_the_lowest_work": "The methods span 1.69 J/m², or 28% of their mean size.", "peak_traction_GPa": {"r2SCAN": 38.5, "PBEsol": 41.3, "RPBE": 34.0, "r2SCAN+rVV10": 41.0}, "agreement_on_the_traction": "The methods span 7.3 GPa, or 19% of their mean size.", "opening_at_the_peak_r2SCAN_ang": 0.55, "Griffith_toughness_r2SCAN_MPa_sqrt_m": [1.7, 1.84], "stiffness_along_the_normal_r2SCAN_GPa": 630, "cut": {"bonds_broken_in_the_cell": "6 Ru–Ru of 2.68 Å", "outermost_atoms": "1 Ru on both faces", "gap_between_its_atomic_planes_ang": 1.34, "bonds_broken_per_nm2": 59.2, "rigid_work_per_broken_bond_r2SCAN_eV": 0.69}, "perfect_crystal_r2SCAN": {"space_group": "Fm-3m (225)", "conventional_cell_to_which_the_indices_refer": {"a_ang": 3.785}, "atoms": [{"element": "Ru", "neighbours_ang": "12 Ru at 2.676", "bader_charge_e": 0.0}]}, "rigid_opening_r2SCAN": {"columns": ["opening_ang", "energy_J_per_m2", "traction_GPa"], "rows": ["0 | 0.0 | 0.15", "0.15 | 0.18 | 22.0", "0.3 | 0.603 | 33.2", "0.45 | 1.139 | 37.8", "0.55 | 1.521 | 38.5", "0.6 | 1.712 | 38.3", "0.8 | 2.457 | 36.0", "1.05 | 3.297 | 31.5", "1.4 | 4.273 | 24.6", "1.9 | 5.265 | 15.6", "2.6 | 6.022 | 6.97", "3.6 | 6.41 | 2.0", "apart | 6.542 | –"]}, "starts_on_the_coarser_mesh_r2SCAN": [{"start": "the rigid cut", "work_J_per_m2": 5.99, "ended": "as the one given"}, {"start": "a shake of the best", "work_J_per_m2": 5.99}], "relaxed_slab_r2SCAN": {"work_function_eV": 4.36, "outermost_atoms_of_either_face": [{"element": "Ru", "depth_ang": 0.0, "moved_outwards_ang": -0.15, "moved_sideways_ang": 0.0, "neighbours_ang": "1 Ru at 2.536, 4 Ru at 2.572, 2 Ru at 2.676", "bader_charge_e": -0.05}, {"element": "Ru", "depth_ang": 1.12, "moved_outwards_ang": 0.07, "moved_sideways_ang": 0.0, "neighbours_ang": "4 Ru at 2.572, 2 Ru at 2.676, 4 Ru at 2.718, 1 Ru at 2.747", "bader_charge_e": 0.0}], "structure": {"cell_ang": [[2.676, 0.0, 0.0], [0.0, 3.785, 0.0], [0.0, 0.0, 27.2]], "atoms_ang": ["Ru 1.338 1.892 6.399", "Ru 2.676 3.785 7.514", "Ru 4.014 5.677 8.935", "Ru 5.352 7.570 10.262", "Ru 6.691 9.462 11.602", "Ru 8.029 11.354 12.941", "Ru 9.367 13.247 14.279", "Ru 10.705 15.139 15.617", "Ru 12.043 17.031 16.957", "Ru 13.381 18.924 18.284", "Ru 14.719 20.816 19.705", "Ru 16.057 22.709 20.820"]}}, "run_times": ["r²SCAN relaxation of the crystal, in VASP (1 atoms): 188 s on 16 vCPUs (AMD EPYC).", "a search of cuts and their faces on the learned potential PET-MAD (12 atoms): 72 s on 16 vCPUs (AMD EPYC).", "r²SCAN relaxation of a slab, in VASP (12 atoms): 924 s on 16 vCPUs (AMD EPYC).", "r²SCAN trial of moments, in VASP (12 atoms): 1,725 s on 16 vCPUs (AMD EPYC).", "r²SCAN relaxation of a slab, from a shake, in VASP (12 atoms): 3,831 s on 16 vCPUs (Intel Xeon).", "r²SCAN single point of the closed cell, in VASP (12 atoms): 888 s on 16 vCPUs (AMD EPYC).", "r²SCAN single point of a slab, in VASP, 2 runs (12 atoms): 1,036 to 3,579 s each on 16 vCPUs (AMD EPYC).", "r²SCAN single point of a partly opened cut, in VASP, 11 runs (12 atoms): 851 to 1,377 s each on 16 vCPUs (AMD EPYC, Intel Xeon).", "PBEsol relaxation of the crystal, in VASP (1 atoms): 27 s on 16 vCPUs (AMD EPYC).", "PBEsol single point of the closed cell, in VASP (12 atoms): 457 s on 16 vCPUs (AMD EPYC).", "PBEsol single point of a slab, in VASP, 2 runs (12 atoms): 431 to 444 s each on 16 vCPUs (AMD EPYC).", "PBEsol single point of a partly opened cut, in VASP (12 atoms): 441 s on 16 vCPUs (AMD EPYC).", "RPBE relaxation of the crystal, in VASP (1 atoms): 34 s on 16 vCPUs (AMD EPYC).", "RPBE single point of the closed cell, in VASP (12 atoms): 599 s on 16 vCPUs (AMD EPYC).", "RPBE single point of a slab, in VASP, 2 runs (12 atoms): 425 to 481 s each on 16 vCPUs (AMD EPYC).", "RPBE single point of a partly opened cut, in VASP (12 atoms): 459 s on 16 vCPUs (AMD EPYC).", "r²SCAN+rVV10 single point of the closed cell, in VASP (12 atoms): 896 s on 16 vCPUs (AMD EPYC).", "r²SCAN+rVV10 single point of a slab, in VASP, 2 runs (12 atoms): 904 to 993 s each on 16 vCPUs (AMD EPYC).", "r²SCAN+rVV10 single point of a partly opened cut, in VASP (12 atoms): 1,244 s on 16 vCPUs (AMD EPYC).", "a search of faces in a wider cell on the learned potential PET-MAD, 4 runs (24 to 48 atoms): 163 to 684 s each on 16 vCPUs (AMD EPYC, Intel Xeon).", "r²SCAN phonons and stiffness of the unstrained crystal, in VASP (32 atoms): 2,394 s on 32 vCPUs (AMD EPYC)."]}